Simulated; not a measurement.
{"formula": "Zn4Te3Se", "space_group": "P-43m", "property": "point defect", "of": {"defect": "Te vacancy"}, "method": {"name": "HSE06 supercell at one k-point, with the atoms held where r²SCAN+rVV10 left them after a search in PBEsol, and corrected for its size", "program": "VASP 6.6.1, with our DFT code for the band gap and the permittivities, and pydefect 0.10.1 for the correction", "known_error": "Seven anion vacancies' levels were 0.5 eV from measured ones on average."}, "notes": ["Charges from +2 to −4 were calculated, in a supercell of 48 atoms whose images lie 10.3 Å apart. There, at one mean-value k-point, away from Γ, VASP relaxed 19 defect structures with PBEsol, and then, with r²SCAN+rVV10, the best at each charge that the defect held. A relaxation stops, often at its first step in the second functional, once it is predicted to gain under 4 meV more in the first or 8 meV in the second, and that gain is counted. One that runs out of steps may have up to 50 meV left. The size correction (after Kumagai and Oba) uses a static permittivity of 10.2.", "The remaining notes are on the crystal's structure and ground state.", "The gap in r²SCAN+rVV10 is typically 20 to 30% too narrow, by our tests.", "With spin–orbit coupling a gap in r²SCAN+rVV10 is usually too narrow, so it needn't be nearer the real one than the gap without."], "values": {"host_band_gap_eV": 2.08, "stable_charges": [2, 0, -2], "transition_levels": [{"charges": "+2/0", "above_valence_band_eV": 1.03, "below_conduction_band_eV": 1.05}, {"charges": "0/-2", "above_valence_band_eV": 1.67, "below_conduction_band_eV": 0.42}]}, "structure": {"cell": {"a": 5.974}, "sites": [["Zn", "4e", 0.2406, 0.2406, 0.2406], ["Te", "3c", 0, 0.5, 0.5], ["Se", "1a", 0, 0, 0]], "relaxed_in": "r²SCAN+rVV10", "starting_structure": "an ordered model of a disordered alloy, made by putting other elements into a structure from the Materials Project or the Crystallography Open Database and relaxing it with the learned potential PET-OMat"}, "ground_state": {"method": "r²SCAN+rVV10", "program": "our DFT code", "energy_above_hull_meV_per_atom": 18, "magnetic_order": "none"}, "notes_on_the_results": {"notes": ["VASP then ran HSE06 on five of the defect's structures and on the perfect cell, with the atoms held. Those are the states that were stable in r²SCAN or might become so, and the hybrid hasn't tested any other charge. The valence-band top is the perfect cell's highest level, moved by r²SCAN's step from its k-point to the true top, and the gap of 2.1 eV is HSE06's by our DFT code. These values leave out spin–orbit coupling, which narrows the ground state's gap by 0.24 eV.", "As the Fermi level rises through the gap, the defect's charge goes from +2 to 0, then −2. (+2/0) lies 1.03 eV above the valence-band top and 1.05 eV below the conduction-band bottom. It takes more than one electron at once (negative U), and there the charge +1 lies 0.50 eV higher. (0/−2) lies 1.67 eV above the valence-band top and 0.42 eV below the conduction-band bottom. It takes more than one electron at once (negative U), and there the charge −1 lies 0.24 eV higher.", "Counting from the valence-band top, the study from r²SCAN+rVV10's energies, in the same gap, has (+2/0) at 0.90 eV; (0/−2) at 1.53 eV.", "At a charge of +2, its 4 nearest Zn (at first 2.62 Å away) move about 0.55 Å outwards. At a charge of 0, its 4 nearest Zn (at first 2.62 Å away) move by up to 0.5 Å outwards and 0.7 Å inwards. At a charge of −2, its 4 nearest Zn (at first 2.62 Å away) move about 0.65 Å inwards."]}, "run_times": {"this_property": ["Our DFT code, r²SCAN single point, 2 runs (8 atoms): 5 s (54 k-points) and 8 s (256 k-points) on 4 vCPUs (AMD EPYC 9R45).", "Our DFT code, r²SCAN single point with band energies, 3 runs (8 atoms): from 6 s (5×5×5 k-mesh, bands at 4 k-points) to 14 s (54 k-points, bands at 19 k-points) on 4 vCPUs, summing to 33 s.", "Our DFT code, HSE06 single point with band energies (8 atoms, 54 k-points, bands at 1 k-point): 15 s on 16 vCPUs (AMD EPYC).", "Our DFT code, r²SCAN DFPT Γ-point phonons, permittivity and Born charges with their ground state (8 atoms, 5×5×5 k-mesh, 5×5×5 k-mesh for the density and further k-points of its own for the field's response): 30 s on 16 vCPUs (AMD EPYC).", "pydefect, finite-size charge corrections, 26 runs: 2 to 3 s each on 4 vCPUs (Intel Xeon), summing to 53 s.", "Its runs, timed or not, include those on the perfect crystal, and the semilocal search for the defect's structures."]}}